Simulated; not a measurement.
{"formula": "BaSrHfZrO6", "space_group": "F-43m", "property": "band gap", "method": {"name": "HSE06, without phonons or spin–orbit coupling, but for the values that name the coupling", "program": "dft", "known_error": "In our tests on crystals other than halides to which it gave 4 to 6 eV, HSE06 missed 14 measured band gaps by 0.4 eV on average, nearly always too narrow, and 28 edges of absorption by as much, either way."}, "notes": ["The change that spin–orbit coupling makes to the gap is from HSE06 made self-consistent with it."], "caution": "The crystal's structure or ground state is in some doubt; see the notes after the results.", "structure": {"cell": {"a": 8.326}, "sites": [["Ba", "4a", 0, 0, 0], ["Sr", "4b", 0.5, 0.5, 0.5], ["Hf", "4c", 0.25, 0.25, 0.25], ["Zr", "4d", 0.75, 0.75, 0.75], ["O", "24g", 0.0009, 0.25, 0.25]], "relaxed_in": "r²SCAN", "starting_structure": "a calculated one from the Materials Project"}, "values": {"band_gap_eV": 5.0, "gap_type": "direct", "valence_top_at": "Γ", "conduction_bottom_at": "Γ", "least_direct_gap_eV": 5.0, "band_gap_with_spin_orbit_eV": 4.95, "least_direct_gap_with_spin_orbit_eV": 4.95}, "ground_state": {"method": "r²SCAN", "program": "dft", "energy_above_hull_meV_per_atom": 26, "band_gap_eV": 4.02, "band_gap_with_spin_orbit_eV": 3.97, "magnetic_order": "none"}, "notes_on_the_results": {"notes": ["The remaining notes are on the crystal's structure and ground state.", "Another structure of this formula, one from the Materials Project in space group P2_1, lies 14 meV per atom below the crystal."]}, "run_times": {"this_property": ["HSE06 single point, 2 runs (10 atoms): 6 s (3×3×3 k-mesh) and 9 s (4×4×4 k-mesh) on 16 vCPUs (AMD EPYC).", "HSE06+SOC single point (10 atoms, 3×3×3 k-mesh): 25 s on 16 vCPUs (AMD EPYC).", "Together these used 11 vCPU-minutes."]}}